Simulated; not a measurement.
{"formula": "AgZn2GaS4", "space_group": "I-42m", "property": "large polarons", "method": {"name": "r²SCAN, by Fröhlich's model and Feynman's solution of it, from the band masses, the Born charges and the vibrations at Γ", "program": "dft", "known_error": "In our tests on six simple semiconductors and halides, the electrons' coupling lay within 20% of the value that follows from measurements in five (listed by Devreese, arXiv:cond-mat/0004497) and was half of it in CuCl (whose measured phonon we took from memory), and holes, edges of d or f bands and compounds of Pb, Bi or Po weren't tested."}, "notes": ["Masses are in electron masses, at the polar phonons' energy from each band edge, and α is the Fröhlich coupling. The model leaves out short-range forces, which can trap a carrier whatever its α.", "The remaining notes are on the crystal's structure and ground state.", "r²SCAN puts Cu's and Ag's filled d levels too high, so such a compound's gap is typically 0.6 to 1.1 eV too narrow, and can close."], "values": {"electron_frohlich_coupling": 0.468, "electron_polaron_binding_meV": 19, "electron_polaron_mass_m_e": 0.21, "hole_frohlich_coupling": 1.15, "hole_polaron_binding_meV": 47, "hole_polaron_mass_m_e": 1.3, "mean_longitudinal_polar_phonon_meV": 40}, "structure": {"cell": {"a": 5.553, "c": 10.636}, "sites": [["Ag", "2a", 0, 0, 0], ["Zn", "4d", 0, 0.5, 0.25], ["Ga", "2b", 0, 0, 0.5], ["S", "8i", 0.2313, 0.2313, 0.3702]], "relaxed_in": "r²SCAN", "starting_structure": "a calculated one, made by putting other elements into a structure from the Materials Project or the Crystallography Open Database and relaxing it with the learned potential PET-OMat"}, "ground_state": {"method": "r²SCAN", "program": "dft", "energy_above_hull_meV_per_atom": 10, "magnetic_order": "none"}, "notes_on_the_results": {"notes": ["ε∞ is 5.86 and ε₀ is 8.85, and 1/ε∞ − 1/ε₀, as a mean over directions, is 0.0578. The longitudinal polar modes that screen most lie between 33 and 47 meV.", "Electrons, at Γ: the conductivity mass is 0.19, and α uses ⟨√m⟩² = 0.19. Summed over the polar modes, α is 0.47, and with a mean phonon of 40 meV the length √(ħ/2mω) is 22.4 Å. The polaron is bound by 18.8 meV, and its mass is 0.21.", "Holes, at Γ: the conductivity mass is 1.1, and α uses ⟨√m⟩² = 1.1. Summed over the polar modes, α is 1.15, and with a mean phonon of 40 meV the length √(ħ/2mω) is 9.1 Å. The polaron is bound by 46.6 meV, and its mass is 1.3. By direction and band, the masses run from about 0.28 to 3.1 or more, so one mass stands for them only roughly. The band is no ellipsoid, and by a rough estimate its warping could change the polaron's mass by a tenth to a fifth.", "Each band within 0.12 eV of an edge is calculated out to 0.4 Å⁻¹ from it, and interpolated smoothly between the calculated directions. The conductivity mass is from the carriers' mean squared speed in those bands, by Boltzmann's weights. Their kT is set to two fifths of the phonons' energy, so that a parabolic band's current would be carried at that energy.", "For the coupling and the range of masses, a band is taken as a parabola in each direction, which understates α and the polaron's mass where it flattens further out. Where it doesn't reach the phonons' energy, the parabola is fitted where it comes nearest to that, and is rough. In the coupling, a split-off band counts by its Boltzmann factor at 300 K, or is left out if it's over 0.04 eV away and flat in some direction. A polaron's mass is the conductivity mass times the factor that Feynman's whole solution gives for the ellipsoid that best fits its band."]}, "run_times": {"this_property": ["r²SCAN DFPT Γ-point phonons, permittivity and Born charges with their ground state (8 atoms, 5×5×5 k-mesh, 6×6×6 k-mesh for the field's response in a reduced basis): 1.9 min on 16 vCPUs (AMD EPYC).", "r²SCAN single point with band energies, 2 runs (8 atoms, 75 k-points): 16 s (bands at 49 k-points) and 59 s (bands at 169 k-points) on 4 vCPUs.", "Together these used 35 vCPU-minutes."]}}